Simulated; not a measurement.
{"formula": "Sr(ClO3)2", "space_group": "Fdd2", "property": "Pockels effect", "method": {"name": "r²SCAN perturbation theory for χ⁽²⁾, the Raman tensors, the Born charges and the vibrations at Γ, in a clamped cell at 0 K and at low optical frequency", "program": "The DFT code, with our own scripts for combining those by Veithen, Gonze and Ghosez's formula", "known_error": "In our tests of χ⁽²⁾, from which the electrons' part follows, on 17 crystals with gaps over 1.5 eV in r²SCAN, a main entry was typically 15% from the one measured with infrared light and at worst 3 times it, in NaNO₂, and small entries were far rougher."}, "notes": ["The electrons' response keeps r²SCAN's own gap, which is about 5.9 eV on its k-mesh, though a mesh can miss the band edges. The electrons' part of r doesn't rest on the vibrations, and is given for its own best directions.", "The remaining notes are on the crystal's structure and ground state.", "The gap in r²SCAN is typically 20 to 30% too narrow, by our tests."], "values": {"largest_r_pm_per_V": null, "largest_n3r_pm_per_V": null, "largest_n3r_over_the_permittivity_along_the_field_pm_per_V": null, "largest_electrons_part_pm_per_V": 0.36, "refractive_indices_for_light_polarised": {"along a": 1.608, "along b": 1.625, "along c": 1.571}}, "structure": {"cell": {"a": 11.528, "b": 12.619, "c": 7.466}, "sites": [["Sr", "8a", 0, 0, 0], ["Cl", "16b", 0.0533, 0.2309, 0.6862], ["O", "16b", 0.0116, 0.368, 0.231], ["O", "16b", 0.0407, 0.1927, 0.1297], ["O", "16b", 0.1224, 0.2088, 0.5243]], "relaxed_in": "r²SCAN", "starting_structure": "a calculated one from the Materials Project"}, "ground_state": {"method": "r²SCAN", "program": "dft", "energy_above_hull_meV_per_atom": 115, "magnetic_order": "none"}, "notes_on_the_results": {"notes": ["No r is given. A polar vibration, at 13i cm⁻¹, is too near zero to tell whether the crystal would distort, since for such a vibration a real frequency under 26 cm⁻¹ can't be told from an imaginary one. That vibration's kinetic energy is 52% O, 38% Sr and 10% Cl."]}, "run_times": {"this_property": ["r²SCAN DFPT Raman tensors and χ⁽²⁾ with their ground state (18 atoms, 3×3×3 k-mesh, further k-points of its own for the field's response): 2.4 min on 16 vCPUs (Intel Xeon).", "r²SCAN DFPT Γ-point phonons, permittivity and Born charges with their ground state (18 atoms, 32 k-points, further k-points of its own for the field's response): 71 s on 16 vCPUs (Intel Xeon).", "Together these used 57 vCPU-minutes."]}}